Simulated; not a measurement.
{"formula": "Ba3In2GeSi", "space_group": "Imm2", "property": "orbital make-up of the electronic states", "method": {"name": "r²SCAN, with Löwdin's projections of the states", "program": "our DFT code", "known_error": "In our tests on 61 crystals, our DFT code and VASP agreed within 0.05 eV on a centre and 1 point on a share nine times in ten, but another choice of orbitals often changes a share by 10 to 60% of itself, and typically moves a centre by 0.1 eV, or by 0.3 for an early metal's d and 0.7 for a metal's p."}, "notes": ["Our DFT code projects the states on free atoms' orbitals, made orthogonal by Löwdin's method, and our own script averages over energy, so counts and shares are approximate.", "A shell's centre is the mean energy of the middle 80% of its filled states, over all its element's atoms, and its marks are the means around their 10% and 90% points. Its count includes its share of the bonds, so a formally empty shell has one too.", "Energies are from the Fermi level, and states are counted down to −17 eV. A shell may have gaps between its marks, so its centre is a mean and needn't be a level. Weight in a distant band can pull a mark far out, and the centre too.", "Densities of states are of both spins, and are converged to about 5%, except beside narrow peaks and in dips. Those at the Fermi level are averaged over about 0.1 eV, so beside a steep edge they take in its tail.", "The rest of the states lies in shells that aren't named, such as most elements' outer s, or in no orbital, as between the atoms. Most metals' empty p shells aren't projected on, so their neighbours' counts and shares take in part of that weight.", "The empty d shell of Ba is projected on for the shares, and not for the counts.", "The d shell of Ba is wide enough to take in part of the neighbours' states, so its weight at the Fermi level can be too high.", "These states are calculated without spin–orbit coupling, which would split Ba 5p and In 5p."], "structure": {"cell": {"a": 4.492, "b": 5.172, "c": 20.706}, "sites": [["Ba", "2a", 0, 0, 0], ["Ba", "2a", 0, 0, 0.3715], ["Ba", "2b", 0, 0.5, 0.685], ["In", "2b", 0, 0.5, 0.1172], ["In", "2b", 0, 0.5, 0.2528], ["Ge", "2a", 0, 0, 0.8282], ["Si", "2a", 0, 0, 0.545]], "relaxed_in": "r²SCAN", "starting_structure": "a calculated one from the Open Quantum Materials Database"}, "values": {"filled_shells": {"Ba 5p": {"electrons_per_atom": 6.0, "centre_eV": -14.02, "lower_mark_eV": -14.3, "upper_mark_eV": -13.7}, "In 5s": {"electrons_per_atom": 1.2, "centre_eV": -5.76, "lower_mark_eV": -8.5, "upper_mark_eV": -3.0}, "In 5p": {"electrons_per_atom": 2.5, "centre_eV": -2.44, "lower_mark_eV": -8.6, "upper_mark_eV": -0.4}, "Ge 4s": {"electrons_per_atom": 1.5, "centre_eV": -7.93, "lower_mark_eV": -8.8, "upper_mark_eV": -4.5}, "Ge 4p": {"electrons_per_atom": 3.7, "centre_eV": -1.65, "lower_mark_eV": -4.6, "upper_mark_eV": -0.7}, "Si 3p": {"electrons_per_atom": 3.6, "centre_eV": -1.68, "lower_mark_eV": -4.5, "upper_mark_eV": -0.7}}, "states_at_the_fermi_level_per_eV_per_atom": 0.37, "mean_states_per_eV_per_atom_in_ranges_from_the_fermi_level": {"−1.5 to 0 eV": 0.67, "−0.3 to 0 eV": 0.43, "0 to 0.3 eV": 0.33, "0 to 1.5 eV": 0.56}, "shares_at_the_fermi_level_percent": {"Ba 5d": 58, "In 5p": 20, "Ge 4p": 7, "Si 3p": 7, "In 5s": 3, "the rest": 4}, "states_at_the_fermi_level_per_eV_per_atom_of_its_element": {"Ba 5d": 0.51, "In 5s": 0.037, "In 5p": 0.27, "Ge 4s": 0.006, "Ge 4p": 0.19, "Si 3p": 0.19}}, "ground_state": {"method": "r²SCAN", "program": "our DFT code", "energy_above_hull_meV_per_atom": 47, "magnetic_order": "none"}, "notes_on_the_results": {"notes": ["Within 1.5 eV of the Fermi level the density of states, per eV and atom and averaged over about 0.1 eV, is highest (1.11) at −1.05 eV. It stays above half of that from −2.08 to −0.73 eV, which reaches beyond those 1.5 eV. Within 1.5 eV of the Fermi level it is lowest (0.32) at +0.20 eV."]}, "run_times": {"this_property": ["Our DFT code, r²SCAN single point with density of states, 2 runs (7 atoms, 8×8×8 k-mesh, 15×15×15 k-mesh for the density of states): 1.7 to 1.8 min each on 16 vCPUs (AMD EPYC).", "Of these, the runs added for the analysis of the shells (methods run: r²SCAN) used 28 vCPU-minutes.", "Of these, the runs added for the analysis of the Fermi level (methods run: r²SCAN) used 28 vCPU-minutes.", "A calculation may also rest on runs that weren't added for it."]}}